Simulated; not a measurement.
{"material": "amorphous Fe₅₅Co₂₄B₁₆Ta₅", "nominal_atomic_percent": {"B": 16.0, "Co": 24.0, "Fe": 55.0, "Ta": 5.0}, "how_its_cells_were_made": "The learned potential PET-OMat-S 1.0 cooled 4 melts of about 100 atoms (starting temperature 2600 to 2900 K) at 71 to 81 K/ps, with its pressure corrected to DFT's, to 45% of their starting temperature, and then to 300 K in a few ps. VASP, in r²SCAN at one k-point, with collinear spin from a ferromagnetic start, then relaxed each glass's atoms and volume at 0 K. So fast a quench leaves more disorder than a real glass has, and the composition may really crystallise or unmix.", "cell": "Number 3 of 4. One cell's values scatter about the glass's.", "atoms_in_the_cell": {"B": 16, "Co": 23, "Fe": 54, "Ta": 5}, "structure": {"method": "A learned potential's quench, relaxed in r²SCAN by VASP.", "cubic_cell_side_angstrom": 10.216, "positions_angstrom": {"B": [[0.96, 7.03, 8.17], [3.2, 7.84, 0.27], [5.91, 4.61, 5.77], [2.6, 4.79, 0.98], [9.7, 5.14, 4.95], [3.85, 6.58, 4.66], [3.4, 9.42, 3.7], [3.68, 9.92, 7.42], [7.66, 10.02, 4.75], [7.35, 7.06, 3.99], [9.14, 8.23, 6.51], [7.28, 3.67, 6.41], [5.06, 3.99, 3.21], [2.59, 1.57, 2.39], [5.44, 2.78, 8.42], [6.29, 10.22, 5.79]], "Co": [[5.68, 5.82, 3.89], [4.45, 0.4, 2.32], [9.36, 3.67, 6.55], [8.24, 0.24, 9.34], [6.98, 10.0, 1.73], [5.15, 6.48, 6.22], [9.62, 3.29, 4.06], [3.92, 9.67, 9.48], [0.97, 8.16, 6.24], [1.77, 6.46, 4.52], [8.43, 5.38, 0.85], [9.63, 1.14, 7.46], [9.64, 9.82, 5.3], [8.65, 3.45, 1.98], [4.3, 6.09, 1.01], [7.8, 9.83, 7.13], [6.65, 6.21, 9.88], [9.69, 9.65, 1.24], [9.48, 6.62, 9.28], [6.01, 4.66, 7.8], [6.77, 7.14, 2.06], [1.9, 3.04, 3.7], [0.41, 1.76, 5.36]], "Fe": [[3.96, 4.46, 5.16], [8.42, 8.8, 3.19], [5.21, 8.48, 0.94], [8.61, 1.52, 0.89], [5.29, 8.69, 6.92], [2.4, 6.08, 9.47], [2.16, 0.59, 4.28], [3.68, 7.63, 2.81], [1.37, 4.33, 5.66], [7.54, 2.3, 8.06], [0.53, 1.0, 2.61], [7.67, 5.65, 5.73], [3.85, 3.23, 1.65], [2.4, 8.47, 8.27], [6.91, 3.49, 4.2], [4.23, 0.44, 5.55], [8.1, 8.12, 0.31], [9.65, 7.1, 1.86], [2.83, 2.37, 5.89], [9.84, 8.9, 8.29], [9.69, 3.03, 9.42], [9.8, 6.25, 6.78], [8.48, 1.22, 3.32], [3.52, 1.71, 8.22], [0.85, 4.85, 8.12], [6.24, 4.82, 1.74], [8.31, 4.84, 8.36], [9.47, 7.19, 4.6], [4.18, 2.3, 3.84], [3.06, 1.46, 0.39], [5.39, 2.58, 6.27], [6.17, 1.08, 4.02], [3.14, 5.07, 3.07], [3.45, 4.17, 7.59], [1.68, 0.17, 6.79], [1.9, 6.72, 1.68], [4.65, 4.18, 9.84], [2.51, 9.49, 1.46], [0.47, 5.11, 0.42], [7.06, 3.51, 10.07], [6.32, 2.43, 2.1], [1.03, 2.98, 1.46], [5.69, 0.68, 7.72], [0.93, 8.08, 0.05], [2.58, 6.33, 6.8], [7.4, 7.18, 7.81], [7.41, 8.14, 5.62], [7.98, 1.74, 5.71], [8.26, 5.41, 3.3], [1.23, 2.58, 7.59], [3.22, 8.44, 5.51], [0.53, 5.08, 2.97], [2.2, 3.45, 9.62], [6.42, 8.99, 9.13]], "Ta": [[4.64, 6.93, 8.7], [5.71, 1.24, 10.19], [1.03, 8.65, 3.39], [0.93, 0.69, 9.62], [5.63, 8.71, 3.97]]}}, "density": {"method": "The volume that VASP's r²SCAN gave after the learned potential's quench.", "known_error": "Against 31 measured amorphous metals it was 3% high on average, and its root-mean-square error in a change was 9%.", "g_per_cm3": 8.49}}